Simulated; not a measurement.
{"formula": "Sn2BrCl3", "space_group": "C2/m", "property": "refractive index and optical absorption", "method": {"name": "r²SCAN+rVV10 by independent particles, moved to HSE06's gap, without excitons, local fields, phonons or spin–orbit coupling", "program": "dft", "known_error": "In our tests on 54 crystals with direct gaps over 1.2 eV, it missed the refractive index measured below the gap by 3% on average, while Abbe numbers were about a quarter too high, and absorption near the edge was often only half the measured."}, "notes": ["Local fields would lower the index and the absorption most for light polarised perpendicular to its chains.", "The onsets share the error of HSE06's gap. In our tests on 31 oxides and halides of Zn, Cd, Ga, In, Ge, Sn or Sb, HSE06's gap was nearly always narrower than the measured one, by 0.55 eV on average.", "Coordinates of k are in the reciprocal axes of the conventional cell.", "The remaining notes are on the crystal's structure and ground state.", "The gap of a halide in r²SCAN+rVV10 is typically 25 to 35% too narrow, by our tests."], "caution": "Some of these results are doubtful; see the notes after them.", "structure": {"cell": {"a": 16.905, "b": 4.154, "c": 11.73, "beta": 114.01}, "sites": [["Sn", "4i", 0.1288, 0, 0.406], ["Sn", "4i", 0.3722, 0, 0.092], ["Br", "4i", 0.094, 0, 0.7254], ["Cl", "4i", 0.219, 0, 0.0917], ["Cl", "4i", 0.2813, 0, 0.4067], ["Cl", "4i", 0.4042, 0, 0.7605]], "relaxed_in": "r²SCAN+rVV10", "starting_structure": "a calculated one from the Alexandria database"}, "values": {"refractive_index_at_long_wavelengths": 2.09, "electronic_permittivity": 4.37, "refractive_index_at_589_nm": 2.18, "refractive_index_at_589_nm_by_polarisation": {"at 18° from a": 2.07, "at 42° from c": 2.22, "along b": 2.25}, "birefringence_at_long_wavelengths": 0.157, "birefringence_at_589_nm": 0.182, "abbe_number": 16, "onset_of_direct_absorption_at_1_per_μm_eV": 3.55, "onset_above_band_gap_eV": 0.28, "onset_of_direct_absorption_at_10_per_μm_eV": 4.28, "direct_absorption_at_589_nm_per_μm": 0, "efficiency_of_an_ideal_solar_cell_0.5_μm_thick_by_direct_absorption_percent": 1.0}, "ground_state": {"method": "r²SCAN+rVV10", "program": "dft", "energy_above_hull_meV_per_atom": 56, "magnetic_order": "none"}, "notes_on_the_results": {"notes": ["Every transition is moved up by 0.59 eV, which makes the least direct gap 3.35 eV, as in HSE06. The band gap in HSE06 is 3.27 eV, and without phonons nothing is absorbed between the two.", "The transition across r²SCAN+rVV10's least direct gap, at the zone-boundary point k = (1, 0, 0), is forbidden or nearly so: its Kane energy 2|p|²/m is under 0.01 eV. The first transition at that point whose mean Kane energy is 1 eV or more lies 0.19 eV higher.", "Some polarisation reaches 1 per μm at 3.49 eV, and at 3.99 eV all of them do, a spread of 0.50 eV. The first polarisation lies at 9° from c and the last perpendicular to the bc plane, 82° apart.", "Up to 10 eV, the mean ε₂, smoothed by 0.1 eV, has a peak of 9.8 at 6.0 eV.", "Spin–orbit coupling, which is left out, narrows the least direct gap by 0.05 eV, and may move the onsets by as much.", "The remaining notes are on the crystal's structure and ground state.", "The crystal's relaxation moved far from the starting structure."]}, "run_times": {"this_property": ["HSE06 single point with band energies (12 atoms, 36 k-points, bands at 5 k-points): 25 s on 16 vCPUs (Intel Xeon).", "r²SCAN+rVV10 single point with independent-particle optics (12 atoms, 54 k-points, 122 bands, k·p interpolation between the k-points): 76 s on 4 vCPUs (Intel Xeon).", "r²SCAN+rVV10 single point with independent-particle optics (12 atoms, 54 k-points, 1 k-point for the optics, 28 empty bands): 48 s on 4 vCPUs (Intel Xeon).", "Together these used 15 vCPU-minutes."]}}